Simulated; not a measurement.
{"formula": "MoSe2", "space_group": "P6_3/mmc", "property": "the gap and the moments in a hybrid functional", "method": {"name": "a hybrid functional, starting from the crystal as relaxed in r²SCAN+rVV10", "program": "dft", "settings": {"hybrid": "r2SCANh"}, "run_in": "r²SCANh", "as_run": ["The DFT code calculated the crystal as relaxed in r²SCAN+rVV10, with no atom moved, in r²SCANh, which has 10% exact exchange at every range, with the rest of exchange and correlation from r²SCAN."], "in_general": "Bands and any moments are made self-consistent in the hybrid from the ground state's magnetic order, with atoms held and without spin–orbit coupling. The less a crystal screens, the more exact exchange it needs. In our tests against 125 nonmagnetic solids' measured gaps, HSE06 was mostly nearer where PBE0 gave under 5 eV, which averaged 0.5 too wide. PBE0 was nearer above. Beyond 6.5 eV both fell short. The DFT code gives the levels and the moments, and our own scripts find the band edges among them."}, "notes": ["The DFT code calculated the crystal as relaxed in r²SCAN+rVV10, with no atom moved, in r²SCANh, which has 10% exact exchange at every range, with the rest of exchange and correlation from r²SCAN."], "structure": {"cell": {"a": 3.305, "c": 13.092}, "sites": [["Mo", "2c", "1/3", "2/3", 0.25], ["Se", "4f", "1/3", "2/3", 0.6234]], "relaxed_in": "r²SCAN+rVV10", "starting_structure": "a calculated one from the Materials Project"}, "values": {"band_gap_by_r²SCANh_in_eV": 1.45}, "notes_on_the_results": {"notes": ["Band gap (r²SCANh): 1.45 eV, indirect, from Γ to a point near k = (0.18, 0.18, 0). The least direct gap is 1.90 eV, at K. r²SCAN+rVV10's own gap is 0.98 eV, and its least direct gap is 1.49 eV. Here k is in the reciprocal axes of the conventional cell."]}, "run_times": {"this_calculation": ["r²SCANh single point, 2 runs (6 atoms, 128 k-points): 12 to 16 s each on 16 vCPUs (Intel Xeon).", "r²SCANh single point with band energies (6 atoms, 128 k-points, bands at 3 k-points): 39 s on 16 vCPUs (Intel Xeon).", "Together these used 18 vCPU-minutes."]}}